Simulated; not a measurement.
{"property": "hyperfine couplings of a paramagnetic defect, as ESR and ENDOR would see them", "host": "orthorhombic Si₂N₂O", "formula": "Si2N2O", "defect": "Al on a site of Si next to B on a site of Si", "symbol": "Al_Si–B_Si", "charge": 1, "spin_S": "3/2", "method": "Every coupling is calculated by DFT, and not measured, in the plane-wave PAW program VASP 6.6.1 (a patched build), with the tensors as in Szász, Hornos, Marsman and Gali (Phys. Rev. B 88, 075202). Each is under its method's name: the screened hybrid HSE06; DD-PBE0, an unscreened hybrid with a share of 1/ε∞ = 0.311 of exact exchange (with ε∞ from r²SCAN in our DFT code); the meta-GGA r²SCAN; or the GGA PBEsol. With less exact exchange a trapped carrier tends to spread further. The cell has 160 sites, on r²SCAN's lattice from our DFT code, with the Γ point alone, a cutoff of 400 eV and the PAW files Al_GW, B, N, O and Si_GW. The starting structure and the spin came from an earlier search over sites, shapes and spins, in r²SCAN and HSE06 in our DFT code. HSE06 relaxed it at that spin, aiming at forces under 0.05 eV/Å. Each method was then made self-consistent at that one structure and spin, from HSE06's orbitals. The contact term includes VASP's perturbative term for the core's polarisation at B, N and O, which VASP finds with a GGA's potential in every method. It leaves out the frozen core's polarisation at Al and Si. No zero-field splitting is given, since this method can't give one for spins on heavier atoms or on separate anions. The calculation is scalar-relativistic, with no spin–orbit coupling, and so has no g shift and no orbital term. It has no vibrations either. Nuclear spins, moments and abundances are from EasySpin's table, after Stone (IAEA INDC(NDS)-0658 and 0650).", "lab_check": "For nuclei other than transition-metal guests' own, the method passed its check against 73 measured couplings of 45 centres: HSE06's median error in a coupling's size was 7%, with 65 within 30%. DD-PBE0's was 7%, r²SCAN's 10% and PBEsol's 19%. HSE06's median error in 16 measured quadrupole couplings' sizes was 8%, and 58 of 71 centres had the point group of their source's model. Signs weren't checked, and many of the measured values were read from abstracts or from others' tables. Another 8 measured centres have no finished calculation.", "known_error": "In tests in HSE06 on a few centres, the largest coupling of the atom with the most spin changed by up to 7% in a cell twice as large (5 centres, in SiC, AlN, Si₃N₄ and HfO₂), by up to 3% with a higher cutoff and finer grids (9 centres), and by under 1% when relaxed further (10). In the first two of those tests, weaker couplings changed by up to 11% and 6%. All of those were at the Γ point. For five more centres in smaller cells of InGaZnO₄, In₂O₃ and ZnO, three of them at a mean-value point, the higher cutoff and finer grids changed none by over 4%. In narrower gaps the spin reaches further, and the errors are larger: for Se⁺ in Si, in PBEsol, 512 sites on a mesh changed the nearest Si's coupling by about 20%, and a weaker one by over a factor of two. Each PAW file was tested on a few small radicals or free ions, against all-electron X2C in PySCF in the same functional, with the coupling's operator by our own code. Each isotope below has VASP's error in a for the worst test with s-like spin, and for the worst with pure p or d spin, whose a comes from polarisation alone, where there was such a test. Those errors are percentages of the all-electron HSE06 value, and a positive one lies on the side away from zero. With p or d spin, much of r²SCAN's and PBEsol's difference from HSE06 in a is this error in the core's treatment, so b and the atoms' spins compare the functionals more fairly. The field gradients weren't tested in that way. Quadrupole couplings of B, Zn, Ga, Ge and In may be somewhat off. Searching 61 defects again, with three times the random moves, found a lower state at 7 of their 183 stable charges (4%).", "definitions": "Couplings are for H = S·A·I, with the state's whole spin S, and include the sign of the isotope's magnetic moment. The isotropic part a is the contact term. The axial part b is half of the dipolar principal value of largest size, so an axial tensor has a + 2b along its axis and a − b across it. At g = 2, 28.0 MHz splits a line by 1 mT. Vzz is the electric field gradient's principal value of largest size, and η is |Vxx − Vyy|/|Vzz|. In the methods other than HSE06, b and Vzz are from the principal values whose axes lie nearest to HSE06's. An atom's spin is the net spin, in electrons, of all the space that is nearer to it than to any other atom, so a vacancy's is shared among its neighbours. The parts by angular momentum are those within its PAW sphere, which misses much of a diffuse orbital and can take in some of a neighbour's. Places are in Å from the defect's middle. They and the axes are in the Cartesian frame of the primitive cell below. A small v is a vacancy.", "notes": ["The quadrupole coupling of Al may be somewhat too small, through its PAW file."], "structure_in_HSE06": {"in_words": "One Al lies on a 4-fold site of Si, with 1 O at 1.67 Å and 3 N at 1.79 to 1.90 Å. One B lies on a 4-fold site of Si, with 1 O at 1.43 Å and 3 N at 1.54 to 1.66 Å. Those two atoms are 2.97 Å apart.", "atoms_as_element_x_y_z_spin": ["Al -0.04 -0.89 -1.19 0.00", "B 0.04 0.89 1.19 -0.02", "O -1.39 1.01 1.30 0.07", "N 0.86 1.98 1.88 0.11", "N 0.42 0.75 -0.35 0.83", "N 0.48 -0.55 1.88 0.79", "O -1.66 -1.25 -1.08 0.03", "N 1.08 -2.10 -0.48 0.05", "N 0.47 -0.64 -3.00 0.77"]}, "spin_on_all_atoms_by_element": {"HSE06": {"Al": 0.0, "B": -0.02, "N": 2.8, "O": 0.23, "Si": -0.01}, "DD-PBE0": {"Al": 0.0, "B": -0.02, "N": 2.83, "O": 0.2, "Si": -0.01}, "r²SCAN": {"Al": -0.01, "B": -0.03, "N": 2.76, "O": 0.3, "Si": -0.03}, "PBEsol": {"Al": 0.0, "B": -0.01, "N": 2.61, "O": 0.39, "Si": 0.01}}, "isotopes": {"²⁷Al": {"I": "5/2", "γ/2π_MHz/T": 11.103, "Q_barn": 0.1466, "natural_abundance_percent": 100.0, "tests_on_radicals": {"with s-like spin": {"all_electron_a_in_HSE06_MHz": 640, "VASP's_error_percent": {"HSE06": -1, "r²SCAN": -5, "PBEsol": 0}}, "with pure p spin": {"all_electron_a_in_HSE06_MHz": -118, "VASP's_error_percent": {"HSE06": 4, "r²SCAN": 11, "PBEsol": -4}}, "VASP's_error_in_b_in_HSE06_percent": 0}}, "¹¹B": {"I": "3/2", "γ/2π_MHz/T": 13.663, "Q_barn": 0.04059, "natural_abundance_percent": 80.1, "tests_on_radicals": {"with s-like spin": {"all_electron_a_in_HSE06_MHz": 375, "VASP's_error_percent": {"HSE06": 1, "r²SCAN": 2, "PBEsol": 4}}, "with pure p spin": {"all_electron_a_in_HSE06_MHz": -22.0, "VASP's_error_percent": {"HSE06": 99, "r²SCAN": -81, "PBEsol": 5}}, "VASP's_error_in_b_in_HSE06_percent": 2}}, "¹⁴N": {"I": "1", "γ/2π_MHz/T": 3.078, "Q_barn": 0.02044, "natural_abundance_percent": 99.632, "tests_on_radicals": {"with s-like spin": {"all_electron_a_in_HSE06_MHz": 127, "VASP's_error_percent": {"HSE06": 2, "r²SCAN": 13, "PBEsol": 5}}, "with pure p spin": {"all_electron_a_in_HSE06_MHz": 26.2, "VASP's_error_percent": {"HSE06": 6, "r²SCAN": 67, "PBEsol": 22}}, "VASP's_error_in_b_in_HSE06_percent": 3}}, "²⁹Si": {"I": "1/2", "γ/2π_MHz/T": -8.465, "natural_abundance_percent": 4.6832, "tests_on_radicals": {"with s-like spin": {"all_electron_a_in_HSE06_MHz": -416, "VASP's_error_percent": {"HSE06": 1, "r²SCAN": -5, "PBEsol": 2}}, "with pure p spin": {"all_electron_a_in_HSE06_MHz": -145, "VASP's_error_percent": {"HSE06": 3, "r²SCAN": -15, "PBEsol": 8}}, "VASP's_error_in_b_in_HSE06_percent": -1}}, "¹⁷O": {"I": "5/2", "γ/2π_MHz/T": -5.774, "Q_barn": -0.0256, "natural_abundance_percent": 0.038, "tests_on_radicals": {"with s-like spin": {"all_electron_a_in_HSE06_MHz": -275, "VASP's_error_percent": {"HSE06": 3, "r²SCAN": 15, "PBEsol": 6}}, "with pure p spin": {"all_electron_a_in_HSE06_MHz": -58.8, "VASP's_error_percent": {"HSE06": 5, "r²SCAN": 69, "PBEsol": 19}}, "VASP's_error_in_b_in_HSE06_percent": 2}}}, "about_the_shells": "No symmetry was imposed on the runs. The approximate point group has those of the crystal's operations that keep the nearby atoms within 0.07 Å (0.2 Å in a flexible network, if its bonds match), and the main spins and their couplings within 15%, in HSE06 or on a mesh if one was run. Spins and tensors are averaged over it, since the supercell and its k-point often have less symmetry than the defect. Where they split like nuclei by more than that, the group found is too low. A shell is the nuclei of one element that lie about as far from the defect's middle and whose principal values match within about 5% of the largest, by symmetry or by chance. Its values are their mean, and its place, neighbours and axis are those of one of them. Only the defect's own atoms, those with the most spin and the most strongly coupled are given, and none that lies nearly as close to the defect's image in the next cell. The values are for one frozen structure, whose spin can be gathered on fewer atoms than ESR finds. A real centre that hops or tunnels between like distortions shows their average, and one on another of the host's sites may differ.", "approximate_point_group": "C1", "shells": [{"nucleus": "²⁷Al", "count": 1, "role": "the defect's own", "place_Å": "-0.04 -0.89 -1.19", "from_the_nearest_atom_with_the_most_spin_Å": 1.89, "neighbours": "1 O at 1.67 Å and 3 N at 1.79 to 1.90 Å", "spin_on_each_atom": {"HSE06": -0.003, "DD-PBE0": -0.003, "r²SCAN": -0.008, "PBEsol": -0.001}, "spin_in_its_sphere_in_HSE06": {"s": -0.006, "p": -0.011, "d": 0.004}, "isotropic_a_MHz": {"HSE06": -17.1, "DD-PBE0": -17.9, "r²SCAN": -16.7, "PBEsol": -12.5}, "axial_b_MHz": {"HSE06": 0.29, "DD-PBE0": 0.3, "r²SCAN": 0.21, "PBEsol": 0.23}, "principal_values_in_HSE06_MHz": [-17.7, -17.2, -16.6], "quadrupole_coupling_eQVzz/h_MHz": {"HSE06": -10.4, "DD-PBE0": -10.6, "r²SCAN": -9.43, "PBEsol": -8.86}, "η_in_HSE06": 0.67}, {"nucleus": "¹¹B", "count": 1, "role": "the defect's own", "place_Å": "0.04 0.89 1.19", "from_the_nearest_atom_with_the_most_spin_Å": 1.59, "neighbours": "1 O at 1.43 Å and 3 N at 1.54 to 1.66 Å", "spin_on_each_atom": {"HSE06": -0.023, "DD-PBE0": -0.023, "r²SCAN": -0.028, "PBEsol": -0.014}, "spin_in_its_sphere_in_HSE06": {"s": -0.008, "p": -0.026}, "isotropic_a_MHz": {"HSE06": -11.4, "DD-PBE0": -12.0, "r²SCAN": -12.5, "PBEsol": -8.35}, "core's_part_of_a_in_HSE06_MHz": 1.22, "axial_b_MHz": {"HSE06": 0.61, "DD-PBE0": 0.64, "r²SCAN": 0.52, "PBEsol": 0.45}, "principal_values_in_HSE06_MHz": [-12.6, -11.5, -10.2], "quadrupole_coupling_eQVzz/h_MHz": {"HSE06": -0.94, "DD-PBE0": -1.0, "r²SCAN": -0.84, "PBEsol": -0.62}, "η_in_HSE06": 0.99}, {"nucleus": "¹⁴N", "count": 1, "role": "the one with the most spin in HSE06", "place_Å": "0.42 0.75 -0.35", "neighbours": "1 B at 1.59 Å, 1 Si at 1.78 Å and 1 Al at 1.89 Å", "spin_on_each_atom": {"HSE06": 0.831, "DD-PBE0": 0.853, "r²SCAN": 0.79, "PBEsol": 0.681}, "spin_in_its_sphere_in_HSE06": {"s": 0.021, "p": 0.535}, "isotropic_a_MHz": {"HSE06": 9.56, "DD-PBE0": 10.2, "r²SCAN": 16.7, "PBEsol": 5.92}, "core's_part_of_a_in_HSE06_MHz": -13.0, "axial_b_MHz": {"HSE06": 13.0, "DD-PBE0": 13.3, "r²SCAN": 12.5, "PBEsol": 10.5}, "principal_values_in_HSE06_MHz": [35.5, -3.67, -3.14], "axis_of_b_in_HSE06": "0.87 -0.44 0.23", "quadrupole_coupling_eQVzz/h_MHz": {"HSE06": 4.61, "DD-PBE0": 4.77, "r²SCAN": 4.32, "PBEsol": 3.41}, "η_in_HSE06": 0.47}, {"nucleus": "¹⁴N", "count": 1, "place_Å": "0.48 -0.55 1.88", "from_the_nearest_atom_with_the_most_spin_Å": 2.58, "neighbours": "1 B at 1.66 Å and 2 Si at 1.81 to 1.82 Å", "spin_on_each_atom": {"HSE06": 0.785, "DD-PBE0": 0.827, "r²SCAN": 0.699, "PBEsol": 0.54}, "spin_in_its_sphere_in_HSE06": {"s": 0.021, "p": 0.514}, "isotropic_a_MHz": {"HSE06": 10.8, "DD-PBE0": 11.8, "r²SCAN": 16.3, "PBEsol": 5.63}, "core's_part_of_a_in_HSE06_MHz": -12.6, "axial_b_MHz": {"HSE06": 12.2, "DD-PBE0": 12.8, "r²SCAN": 11.0, "PBEsol": 8.12}, "principal_values_in_HSE06_MHz": [35.3, -1.87, -0.91], "axis_of_b_in_HSE06": "0.86 0.43 0.26", "quadrupole_coupling_eQVzz/h_MHz": {"HSE06": 3.64, "DD-PBE0": 3.97, "r²SCAN": 2.94, "PBEsol": 1.53}, "η_in_HSE06": 0.08}, {"nucleus": "¹⁴N", "count": 1, "place_Å": "0.47 -0.64 -3.00", "from_the_nearest_atom_with_the_most_spin_Å": 2.99, "neighbours": "2 Si at 1.77 Å and 1 Al at 1.90 Å", "spin_on_each_atom": {"HSE06": 0.767, "DD-PBE0": 0.811, "r²SCAN": 0.634, "PBEsol": 0.466}, "spin_in_its_sphere_in_HSE06": {"s": 0.018, "p": 0.492}, "isotropic_a_MHz": {"HSE06": 7.96, "DD-PBE0": 8.66, "r²SCAN": 12.5, "PBEsol": 3.46}, "core's_part_of_a_in_HSE06_MHz": -11.9, "axial_b_MHz": {"HSE06": 12.1, "DD-PBE0": 12.7, "r²SCAN": 10.2, "PBEsol": 7.16}, "principal_values_in_HSE06_MHz": [32.1, -4.18, -4.01], "axis_of_b_in_HSE06": "0.86 0.44 0.25", "quadrupole_coupling_eQVzz/h_MHz": {"HSE06": 4.56, "DD-PBE0": 4.91, "r²SCAN": 3.5, "PBEsol": 1.98}, "η_in_HSE06": 0.34}, {"nucleus": "²⁹Si", "count": 1, "place_Å": "1.33 1.98 -1.25", "from_the_nearest_atom_with_the_most_spin_Å": 1.78, "neighbours": "1 O at 1.61 Å and 3 N at 1.69 to 1.78 Å", "spin_on_each_atom": {"HSE06": -0.002, "DD-PBE0": -0.002, "r²SCAN": -0.005, "PBEsol": 0.0}, "spin_in_its_sphere_in_HSE06": {"s": -0.003, "p": -0.009, "d": 0.003}, "isotropic_a_MHz": {"HSE06": 9.82, "DD-PBE0": 10.2, "r²SCAN": 10.4, "PBEsol": 8.38}, "axial_b_MHz": {"HSE06": -0.12, "DD-PBE0": -0.13, "r²SCAN": -0.15, "PBEsol": -0.09}, "principal_values_in_HSE06_MHz": [10.1, 9.82, 9.58]}, {"nucleus": "²⁹Si", "count": 1, "place_Å": "0.00 0.88 -3.77", "from_the_nearest_atom_with_the_most_spin_Å": 3.45, "neighbours": "1 O at 1.60 Å and 3 N at 1.70 to 1.77 Å", "spin_on_each_atom": {"HSE06": -0.005, "DD-PBE0": -0.004, "r²SCAN": -0.007, "PBEsol": -0.001}, "spin_in_its_sphere_in_HSE06": {"s": -0.003, "p": -0.009, "d": 0.002}, "isotropic_a_MHz": {"HSE06": 9.0, "DD-PBE0": 9.45, "r²SCAN": 8.15, "PBEsol": 5.75}, "axial_b_MHz": {"HSE06": 0.2, "DD-PBE0": 0.2, "r²SCAN": 0.19, "PBEsol": 0.12}, "principal_values_in_HSE06_MHz": [9.41, 8.93, 8.66], "axis_of_b_in_HSE06": "0.84 0.54 -0.01"}, {"nucleus": "¹⁷O", "count": 1, "place_Å": "2.90 -1.60 -3.46", "from_the_nearest_atom_with_the_most_spin_Å": 4.62, "neighbours": "2 Si at 1.60 to 1.64 Å", "spin_on_each_atom": {"HSE06": 0.028, "DD-PBE0": 0.025, "r²SCAN": 0.032, "PBEsol": 0.034}, "spin_in_its_sphere_in_HSE06": {"s": 0.002, "p": 0.025}, "isotropic_a_MHz": {"HSE06": -3.9, "DD-PBE0": -4.22, "r²SCAN": -3.92, "PBEsol": -2.69}, "core's_part_of_a_in_HSE06_MHz": 1.35, "axial_b_MHz": {"HSE06": -1.79, "DD-PBE0": -1.65, "r²SCAN": -2.03, "PBEsol": -1.99}, "principal_values_in_HSE06_MHz": [-7.49, -2.13, -2.08], "axis_of_b_in_HSE06": "-0.49 0.78 0.39", "quadrupole_coupling_eQVzz/h_MHz": {"HSE06": -5.08, "DD-PBE0": -5.17, "r²SCAN": -4.68, "PBEsol": -4.51}, "η_in_HSE06": 0.25}], "agreement_between_methods": {"about": "Each is against HSE06. The overlap is 1 − Σ|s − s′|/Σ(|s| + |s′|) over all atoms, and is 1 where their spins are the same. The counts and the mean are over the shells above that have a principal value of 5 MHz or more in HSE06, and the mean is of the changes' sizes, in the principal value whose axis lies nearest to that of HSE06's largest.", "DD-PBE0": {"overlap_of_the_atoms'_spins": 0.96, "shells_with_the_same_sign_of_a": "8 of 8", "same_strongest_shell": false, "mean_change_in_the_largest_principal_value_percent": 4}, "r²SCAN": {"overlap_of_the_atoms'_spins": 0.91, "shells_with_the_same_sign_of_a": "8 of 8", "same_strongest_shell": true, "mean_change_in_the_largest_principal_value_percent": 8}, "PBEsol": {"overlap_of_the_atoms'_spins": 0.77, "shells_with_the_same_sign_of_a": "8 of 8", "same_strongest_shell": true, "mean_change_in_the_largest_principal_value_percent": 28}}, "host_crystal": {"space_group": "Cmc2_1", "primitive_cell_Å": ["0.0000 0.0000 4.8559", "4.4423 2.7505 0.0000", "-4.4423 2.7505 0.0000"], "supercell_matrix": [[-2, 2, 1], [-2, -2, -1], [0, -2, 1]], "nearest_image_Å": 13.5}, "run_times": ["a rough start in PBEsol or PBEsol+U, an HSE06 relaxation, and the couplings in HSE06 and then in the three other methods, in VASP (160 atoms): 4,945 s on 16 vCPUs (AMD EPYC)."]}